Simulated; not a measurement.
{"formula": "MnPd5Ag2", "space_group": "I4/mmm", "property": "orbital make-up of the electronic states", "method": {"name": "r²SCAN, with Löwdin's projections of the states", "program": "our DFT code", "known_error": "In our tests on 61 crystals, our DFT code and VASP agreed within 0.05 eV on a centre and 1 point on a share nine times in ten, but another choice of orbitals often changes a share by 10 to 60% of itself, and typically moves a centre by 0.1 eV, or by 0.3 for an early metal's d and 0.7 for a metal's p."}, "notes": ["Our DFT code projects the states on free atoms' orbitals, made orthogonal by Löwdin's method, and our own script averages over energy, so counts and shares are approximate.", "A shell's centre is the mean energy of the middle 80% of its filled states, over all its element's atoms, and its marks are the means around their 10% and 90% points. Its count includes its share of the bonds, so a formally empty shell has one too.", "Energies are from the Fermi level, and states are counted down to −12 eV. A shell may have gaps between its marks, so its centre is a mean and needn't be a level. Weight in a distant band can pull a mark far out, and the centre too.", "Densities of states are of both spins, and are converged to about 5%, except beside narrow peaks and in dips. Those at the Fermi level are averaged over about 0.1 eV, so beside a steep edge they take in its tail.", "The rest of the states lies in shells that aren't named, such as most elements' outer s, or in no orbital, as between the atoms. Most metals' empty p shells aren't projected on, so their neighbours' counts and shares take in part of that weight.", "The remaining notes are on the crystal's structure and ground state.", "r²SCAN can give a metal moments that are too large, or that the real one lacks, and can choose the wrong order."], "caution": "The crystal's structure or ground state is in some doubt; see the notes after the results.", "values": {"filled_shells": {"Mn 3d": {"electrons_per_atom": 5.4, "centre_eV": -2.93, "lower_mark_eV": -4.5, "upper_mark_eV": -1.1}, "Pd 4d": {"electrons_per_atom": 9.4, "centre_eV": -2.41, "lower_mark_eV": -4.5, "upper_mark_eV": -0.7}, "Ag 4d": {"electrons_per_atom": 9.8, "centre_eV": -4.4, "lower_mark_eV": -5.6, "upper_mark_eV": -2.4}}, "states_at_the_fermi_level_per_eV_per_atom": 0.71, "mean_states_per_eV_per_atom_in_ranges_from_the_fermi_level": {"−1.5 to 0 eV": 1.46, "−0.3 to 0 eV": 0.76, "0 to 0.3 eV": 0.48, "0 to 1.5 eV": 0.33}, "shares_at_the_fermi_level_percent": {"Pd 4d": 76, "Mn 3d": 3, "Ag 4d": 3, "the rest": 18}, "states_at_the_fermi_level_per_eV_per_atom_of_its_element": {"Mn 3d": 0.17, "Pd 4d": 0.86, "Ag 4d": 0.078}}, "structure": {"cell": {"a": 3.954, "c": 15.808}, "sites": [["Mn", "2a", 0, 0, 0], ["Pd", "2b", 0, 0, 0.5], ["Pd", "8g", 0, 0.5, 0.1202], ["Ag", "4e", 0, 0, 0.2502]], "relaxed_in": "r²SCAN", "starting_structure": "a calculated one from the Alexandria database"}, "ground_state": {"method": "r²SCAN", "program": "our DFT code", "energy_above_hull_meV_per_atom": 8, "magnetic_order": "ferromagnetic", "kind_of_order_is_decided_in_this_method": false}, "notes_on_the_results": {"notes": ["Within 1.5 eV of the Fermi level the density of states, per eV and atom and averaged over about 0.1 eV, is highest (2.18) at −1.20 eV. Within 1.5 eV of the Fermi level it is lowest (0.18) at +0.50 eV.", "The remaining notes are on the crystal's structure and ground state.", "The magnetic order is undecided, since the lowest states are too close to rank with confidence."]}, "run_times": {"this_property": ["Our DFT code, r²SCAN single point with density of states (8 atoms, 9×9×9 k-mesh, 17×17×17 k-mesh for the density of states, spin-polarised): 37 s on 16 vCPUs (AMD EPYC)."]}}